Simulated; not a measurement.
{"formula": "LiNbS2", "space_group": "P6_3/mmc", "property": "refractive index and optical absorption", "method": {"name": "r²SCAN by independent particles, moved to HSE06's gap, without excitons, local fields, phonons or spin–orbit coupling", "program": "dft", "known_error": "In our tests on 54 crystals with direct gaps over 1.2 eV, it missed the refractive index measured below the gap by 3% on average, while Abbe numbers were about a quarter too high, and absorption near the edge was often only half the measured."}, "notes": ["The onsets share the error of HSE06's gap. In our tests on 150 semiconductors to which it gave 1 to 4 eV, HSE06 missed the measured gap by 0.3 eV on average, and was up to about 1 eV too narrow in ionic ones.", "Coordinates of k are in the reciprocal axes of the conventional cell."], "values": {"refractive_index_at_long_wavelengths": 3.33, "electronic_permittivity": 11.3, "refractive_index_at_589_nm": 4.42, "refractive_index_at_589_nm_by_polarisation": {"across c": 5.08, "along c": 3.12}, "birefringence_at_long_wavelengths": 0.799, "birefringence_at_589_nm": 1.96, "abbe_number": null, "onset_of_direct_absorption_at_1_per_μm_eV": 1.95, "onset_above_band_gap_eV": 0.81, "onset_of_direct_absorption_at_10_per_μm_eV": 1.98, "direct_absorption_at_589_nm_per_μm": 18, "efficiency_of_an_ideal_solar_cell_0.5_μm_thick_by_direct_absorption_percent": 11.9}, "structure": {"cell": {"a": 3.371, "c": 12.891}, "sites": [["Li", "2a", 0, 0, 0], ["Nb", "2b", 0, 0, 0.25], ["S", "4f", "1/3", "2/3", 0.1281]], "relaxed_in": "r²SCAN", "starting_structure": "a measured one from the Crystallography Open Database"}, "ground_state": {"method": "r²SCAN", "program": "dft", "energy_above_hull_meV_per_atom": 0, "magnetic_order": "none"}, "notes_on_the_results": {"notes": ["Every transition is moved up by 0.28 eV, which makes the least direct gap 1.95 eV, as in HSE06. The band gap in HSE06 is 1.14 eV, and without phonons nothing is absorbed between the two.", "The transition across r²SCAN's least direct gap, at a point near k = (0.04, 0.02, 0), is weak: its Kane energy 2|p|²/m is 0.23 eV, as a mean over polarisations (0.34 across c and 0.00 along c). The first transition at that point whose mean Kane energy is 1 eV or more lies 0.14 eV higher. But absorption is strong just above that gap, so the transition across the least direct gap doesn't describe the edge.", "Some polarisation reaches 1 per μm at 1.95 eV, and at 2.19 eV all of them do, a spread of 0.24 eV. By axis, it is first reached at 1.95 eV across c and 2.19 eV along c.", "Up to 9 eV, the mean ε₂, smoothed, has peaks of 17 at 2.6 eV, 11 at 5.1 eV, 13 at 6.0 eV and 7.4 at 8.6 eV.", "Light of 589 nm lies above the direct gap, so the index there is the real part of a complex one, which we haven't tested and which can change fast with the wavelength. The mean index doesn't rise from 656 nm to 486, where it is 4.32 and 4.09, so it has no Abbe number.", "The mean indices, the absorption, its onsets and the efficiency are from n and k averaged over the three principal polarisations, whose permittivities are the eigenvalues of the complex tensor. The electronic permittivity is the mean of those eigenvalues in the static limit, and so needn't be the mean index squared. At 589 nm the three polarisations have indices of 3.12, 5.08 and 5.08, and coefficients 4πk/λ of 0.41, 26 and 26 per μm. Where the polarisations differ much, a real film or powder can be far from their mean, depending on its grains' size and orientation.", "Sunlight (AM1.5G) offers 42.9 mA/cm² above the band gap of 1.14 eV, of which a film 500 nm thick on a mirror, with no reflection at its front, absorbs 15.8 by direct transitions. With only the radiative loss of a perfect absorber with that gap, a film's efficiency would be 11.9%. With so indirect a gap a real film also absorbs with a phonon's help, as silicon does, and could be far more efficient.", "The remaining notes are on the crystal's structure and ground state.", "At its size, the gap in r²SCAN is typically 20 to 40% too narrow, by our tests, and can be under half the real one."]}, "run_times": {"this_property": ["HSE06 single point with band energies (8 atoms, 192 k-points, bands at 8 k-points): 16 s on 16 vCPUs (AMD EPYC).", "HSE06 single point (8 atoms, 192 k-points): 15 s on 16 vCPUs (AMD EPYC).", "r²SCAN single point with independent-particle optics, 2 runs (8 atoms, 363 k-points): 7 s (1 k-point for the optics, 23 empty bands) and 1.9 min (37 empty bands) on 4 vCPUs (AMD EPYC).", "Together these used 16 vCPU-minutes."]}}